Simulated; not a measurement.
{"formula": "CsRb5Cl6", "space_group": "C2/m", "property": "Bader charges", "method": {"name": "r²SCAN+rVV10, with Bader's analysis of the density", "program": "our DFT code", "known_error": "In our tests on over 100 crystals, our DFT code's and VASP's mean charges of an element differed by 0.01 e in the median, and by about 0.3 e at most, in perchlorates, where our DFT code's match a calculation with all the electrons."}, "notes": ["A Bader charge is not an oxidation state: in a salt it's usually smaller, and in an alloy it also counts how the atoms share the space.", "Our own script averages the atoms' charges, and gives any maximum of the density on a bond between two like atoms of a non-metal or metalloid to those atoms.", "The remaining notes are on the crystal's structure and ground state.", "The gap of a halide in r²SCAN+rVV10 is typically 25 to 35% too narrow, by our tests."], "values": {"mean_charges_e": {"Cs": 0.84, "Rb": 0.85, "Cl": -0.85}, "mean_basin_volumes_Å3": {"Cs": 38.7, "Rb": 29.1, "Cl": 39.9}}, "structure": {"cell": {"a": 8.103, "b": 14.027, "c": 8.096, "beta": 109.51}, "sites": [["Cs", "2a", 0, 0, 0], ["Rb", "2d", 0, 0.5, 0.5], ["Rb", "4g", 0, 0.3328, 0], ["Rb", "4h", 0, 0.1643, 0.5], ["Cl", "4i", 0.2587, 0, 0.7454], ["Cl", "8j", 0.2428, 0.3283, 0.7442]], "relaxed_in": "r²SCAN+rVV10", "starting_structure": "a calculated one from the Alexandria database"}, "ground_state": {"method": "r²SCAN+rVV10", "program": "our DFT code", "energy_above_hull_meV_per_atom": 14, "magnetic_order": "none"}, "notes_on_the_results": {"notes": ["The basins leave out 2% of the cell, where the density is under 0.001 electrons per bohr³."]}, "run_times": {"this_property": ["Our DFT code, r²SCAN+rVV10 single point with Bader charges (12 atoms, 96 k-points): 8 s on 16 vCPUs (AMD EPYC)."]}}